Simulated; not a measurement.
{"formula": "GdBiO2I2", "space_group": "P4mm", "property": "refractive index and optical absorption", "method": {"name": "r²SCAN+rVV10 by independent particles, moved to HSE06's gap, without excitons, local fields, phonons or spin–orbit coupling", "program": "dft", "known_error": "We have no test on magnets, and in our tests on 54 other crystals with direct gaps over 1.2 eV, it missed the refractive index measured below the gap by 3% on average."}, "notes": ["The onsets share the error of HSE06's gap. In our tests on 56 compounds of Tl, Pb or Bi, HSE06 without spin–orbit coupling missed the measured gap by 0.5 eV on average, and was usually too wide.", "The remaining notes are on the crystal's structure and ground state.", "Without spin–orbit coupling, a wide gap in r²SCAN+rVV10 of an oxide of Bi is typically within about 10% of the measured edge of absorption.", "With spin–orbit coupling a gap in r²SCAN+rVV10 is usually too narrow, so it needn't be nearer the real one than the gap without.", "r²SCAN+rVV10 can choose the wrong magnetic order, or give one to a crystal that really has none."], "caution": "Some of these results are doubtful; see the notes after them.", "values": {"refractive_index_at_long_wavelengths": 2.42, "electronic_permittivity": 5.86, "refractive_index_at_589_nm": 2.56, "refractive_index_at_589_nm_by_polarisation": {"across c": 2.62, "along c": 2.42}, "birefringence_at_long_wavelengths": 0.164, "birefringence_at_589_nm": 0.202, "abbe_number": 13, "onset_of_direct_absorption_at_1_per_μm_eV": 3.07, "onset_above_band_gap_eV": 0.48, "onset_of_direct_absorption_at_10_per_μm_eV": 3.89, "direct_absorption_at_589_nm_per_μm": 0, "efficiency_of_an_ideal_solar_cell_0.5_μm_thick_by_direct_absorption_percent": 3.0}, "structure": {"cell": {"a": 3.977, "c": 9.212}, "sites": [["Gd", "1a", 0, 0, 0], ["Bi", "1b", 0.5, 0.5, 0.2542], ["O", "2c", 0.5, 0, 0.1226], ["I", "1a", 0, 0, 0.4579], ["I", "1b", 0.5, 0.5, 0.8003]], "relaxed_in": "r²SCAN+rVV10", "starting_structure": "a calculated one from the Open Quantum Materials Database"}, "ground_state": {"method": "r²SCAN+rVV10", "program": "dft", "energy_above_hull_meV_per_atom": 12, "magnetic_order": "antiferromagnetic"}, "notes_on_the_results": {"notes": ["Every transition is moved up by 0.46 eV, which makes the least direct gap 3.05 eV, as in HSE06. The band gap in HSE06 is 2.59 eV, and without phonons nothing is absorbed between the two.", "The transition across r²SCAN+rVV10's least direct gap is allowed: its Kane energy 2|p|²/m is 5.17 eV, as a mean over polarisations (7.8 across c and 0.00 along c). That is summed over the 2 transitions within about 0.03 eV of the lowest.", "Some polarisation reaches 1 per μm at 3.06 eV, and at 3.21 eV all of them do, a spread of 0.15 eV. By axis, it is first reached at 3.06 eV across c and 3.21 eV along c.", "Up to 10 eV, the mean ε₂, smoothed by 0.1 eV, has peaks of 6.8 at 4.5 eV, 11 at 5.6 eV and 5.5 at 8.8 eV.", "Sunlight (AM1.5G) offers 5.2 mA/cm² above the band gap of 2.59 eV, of which a film 500 nm thick on a mirror, with no reflection at its front, absorbs 1.5 by direct transitions. With only the radiative loss of a perfect absorber with that gap, a film's efficiency would be 3.0%. With so indirect a gap a real film also absorbs with a phonon's help, as silicon does, and could be far more efficient.", "In a magnet one shift for all transitions is crude, and those within an ion's own shell, which colour many such crystals, are missing. Local fields would lower the index and the absorption most for light polarised perpendicular to its layers. In our tests on four layered semiconductors, that index less the one within the layers was 0.2 to 0.6 too high, so a large birefringence may be half the real one, and a small one many times too small or of the wrong sign. If p, d or f levels of Bi and I form a band edge, spin–orbit coupling mixes them, which can shrink the spread between polarisations. r²SCAN+rVV10 misplaces the f levels of Gd, so the transitions from or to them are unreliable.", "Spin–orbit coupling, which is left out, narrows the band gap by an estimated 0.51 eV, and may move the onsets by as much. The Abbe number would be lower, with the edge so near to blue light. A solar cell's efficiency could be far from this one."]}, "run_times": {"this_property": ["HSE06 single point, 2 runs (12 atoms, 32 k-points, spin-polarised): 31 to 35 s each on 16 vCPUs (Intel Xeon).", "PBEsol+U single point (12 atoms, 8 k-points, spin-polarised): 9 s on 4 vCPUs (Intel Xeon).", "r²SCAN+rVV10 single point with independent-particle optics (12 atoms, 128 k-points, 157 bands, k·p interpolation between the k-points, spin-polarised): 5.3 min on 4 vCPUs (Intel Xeon).", "r²SCAN+rVV10 single point with independent-particle optics (12 atoms, 128 k-points, 1 k-point for the optics, 49 empty bands, spin-polarised): 2.8 min on 4 vCPUs (Intel Xeon).", "Together these used 50 vCPU-minutes."]}}